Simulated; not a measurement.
{"formula": "Ti2TaMo2", "space_group": "R-3m", "property": "relaxed structure and formation energy", "method": {"name": "r²SCAN", "program": "dft", "known_error": "On alloys and other crystals with few anions or none in our tests, it missed measured formation enthalpies by 0.05 eV per atom and volumes by 1.5% on average. Its competing phases and elements may have used one too. Put on one zero, their energies agreed within 0.13 meV per atom in nine of ten, but about one magnetic run in fifty ended in another state."}, "notes": ["A learned potential took the relaxation's first steps, and DFT finished it. No distortion of lower symmetry was looked for, except any that an order of spins or orbitals brings, so the crystal may be unstable against one.", "The values with spin–orbit coupling rest on a further run, with no atom moved and the spins started along c. All the others leave it out.", "The hull is built from a list of measured and predicted phases of these elements, in the same method. Most of those were relaxed by a learned potential and then loosely by DFT, which in a few left the potential's cell as it was.", "In our tests the cohesive energies of 22 transition metals missed by 0.4 eV per atom on average, and a compound carries its elements' errors in proportion.", "The states at the Fermi level are averaged over about 0.1 eV.", "The formation energy is relative to ω-Ti (lower in r²SCAN than its usual form), bcc Ta and bcc Mo.", "Our list of phases has no other structure of this formula, so none was compared."], "caution": "Some of these results are doubtful; see the notes after them.", "structure": {"cell": {"a": 4.505, "c": 14.006}, "sites": [["Ti", "6c", 0, 0, 0.2107], ["Ta", "3a", 0, 0, 0], ["Mo", "6c", 0, 0, 0.407]], "relaxed_in": "r²SCAN", "before_relaxation": {"source": "a calculated one from the Alexandria database", "space_group": "R-3m", "cell": {"a": 4.523, "c": 14.008}, "sites": [["Ti", "6c", 0, 0, 0.2093], ["Ta", "3a", 0, 0, 0], ["Mo", "6c", 0, 0, 0.4065]]}}, "values": {"formation_energy_eV_per_atom": -0.137, "energy_above_hull_meV_per_atom": 0, "cohesive_energy_eV_per_atom": 5.85, "band_gap_eV": 0.0, "states_at_fermi_level_per_eV_per_atom": 1.1, "unenhanced_sommerfeld_coefficient_mJ_per_K2_per_mol_of_atoms": 2.59, "density_g_per_cm3": 9.48, "volume_Å3_per_atom": 16.41, "magnetic_order": "ferromagnetic", "kind_of_order_is_decided_in_this_method": false, "net_moment_μB_per_formula_unit": 0.25, "formation_energy_with_spin_orbit_eV_per_atom": -0.137, "band_gap_with_spin_orbit_eV": 0.0, "dimensions_of_bonding": 3, "is_polar": false, "nearest_neighbours_Å": {"Mo–Mo": 2.61, "Ti–Mo": 2.69, "Ta–Mo": 2.8}, "neighbours": {"Ti": "7 Mo (3 at 2.69, 1 at 2.75 and 3 at 3.23 Å), 3 Ti at 2.88 Å and 4 Ta (1 at 2.95 and 3 at 3.12 Å)", "Ta": "6 Mo at 2.80 Å and 8 Ti (2 at 2.95 and 6 at 3.12 Å)", "Mo": "4 Mo (1 at 2.61 and 3 at 3.32 Å), 7 Ti (3 at 2.69, 1 at 2.75 and 3 at 3.23 Å) and 3 Ta at 2.80 Å"}, "lowest_mixture_of_other_formulas": [{"formula": "Ti2Mo", "space_group": "C2/m", "share_of_atoms": 0.6, "formation_energy_eV_per_atom": -0.087, "structure_is_by_analogy": true}, {"formula": "TaMo", "space_group": "Pm-3m", "share_of_atoms": 0.4, "formation_energy_eV_per_atom": -0.199, "structure_is_from": "OQMD"}], "energy_above_that_mixture_meV_per_atom": -5}, "notes_on_the_results": {"notes": ["The relaxed crystal is itself among the listed phases, one from Alexandria.", "The magnetic order is undecided, since the lowest states are too close to rank with confidence. DFT often gives a metal weak moments that the real one lacks, so this one's may not be real.", "Its states at the Fermi level have no value with spin–orbit coupling, since the ground state and the further runs with it and without it don't all have the same net moment, which may or may not be the coupling's doing."]}, "run_times": {"relaxation_and_ground_state": ["The learned potential PET-MAD, first guess at the structure, which DFT may not use (5 atoms): 10 s on 4 vCPUs (Intel Xeon).", "r²SCAN single point, 12 runs: from 7 s (5 atoms, 432 k-points, light settings) to 27 s (5 atoms, 11×11×11 k-mesh, spin-polarised) on 4 vCPUs (AMD EPYC), summing to 2.6 min.", "r²SCAN single point (10 atoms, 216 k-points, spin-polarised, light settings): 22 s on 16 vCPUs (AMD EPYC).", "r²SCAN relaxation (5 atoms, 448 k-points, 6 steps): 12 s on 4 vCPUs (AMD EPYC).", "r²SCAN single point with band energies (5 atoms, 11×11×11 k-mesh, bands at 292 k-points, spin-polarised): 17 s on 16 vCPUs (AMD EPYC).", "r²SCAN single point with density of states, 2 runs (5 atoms, 245 k-points, 1,960-point k-mesh for the density of states, spin-polarised): 21 to 28 s each on 4 vCPUs (AMD EPYC).", "r²SCAN+SOC single point with density of states (5 atoms, 245 k-points, 1,960-point k-mesh for the density of states): 51 s on 16 vCPUs (AMD EPYC).", "Together these used 39 vCPU-minutes."]}}